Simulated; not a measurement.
{"formula": "CaAl2O4", "space_group": "P2_1/m", "property": "barrier to an ion's migration", "of": {"ion": "O", "charge": -2, "mechanism": "vacancy", "path": "the easiest"}, "method": {"name": "HSE06 in a supercell, on paths from nudged elastic bands in the learned potential PET-MAD", "program": "The DFT code, with UPET 0.3.1 and ASE 3.30 for the paths", "known_error": "In our tests on 21 barriers of charged defects in insulators, nearly all of them vacancies, HSE06 missed the measured one by 0.16 eV on average and was too low in 17, where r²SCAN missed by 0.13 eV."}, "notes": ["The barrier is the least energy, above the lowest form of one isolated vacancy, at which the hops that were found join into an endless path. The energy to make the vacancy, its binding to other defects, and zero-point motion are left out.", "The supercell has 56 atoms and repeats every 8.1 Å, with the crystal's lattice held. The vacancy is made by removing O²⁻, against a uniform background charge, so no polaron goes with it. The lattice is r²SCAN's, and HSE06's own could give another barrier. The potential has no notion of charge, so its own energies may be those of another charge.", "The potential's own values come from structures that the learned potential PET-MAD relaxed and DFT didn't. The potential was trained on r²SCAN, and has no notion of charge.", "HSE06 samples the supercell's whole zone with one special k-point.", "Within one search, any second potential only recalculates the energies, with no atom moved, and its figures aren't given here.", "An element's sites are numbered in the order in which the structure lists them.", "Fixed settings of the search for hops, unless a run says otherwise: BFGS relaxes the defect's forms to 0.015 eV/Å or for 150 steps, whichever comes first. A band starts with 5 to 9 images between its ends, and has springs of 1 eV/Å² and the improved tangent. FIRE moves it to 0.3 eV/Å or for 25 steps, and then, with its top image climbing and looser limits for the others, to 0.04 eV/Å or for 80 steps. A band that passes a resting place is split there. A top image that hasn't settled is then moved on its own, by BFGS. A hop is given up if its ends relax to other places, if over 0.12 eV/Å is left on its top image, or if an atom jumps over 2.2 Å between images. In a larger cell BFGS relaxes each form and saddle to 0.01 eV/Å or for 110 steps, with a saddle kept from moving along its band. Any band still running 120 minutes into the search is stopped, and so is any relaxation at 180 minutes.", "Fixed settings of DFT's correction of a hop: it takes up to 10 quasi-Newton steps, which start from the potential's force constants and move no atom over 0.2 Å. They end once the next is predicted to change the energy by under 0.02 eV, or 0.06 after the last that is allowed, and that change is added. A saddle whose first forces reach 0.15 eV/Å (rms) is also tested by a step off it, if any step is left. HSE06 takes its own such steps after the semilocal functional's, from that one's geometry and force constants wherever it has settled the cell.", "The remaining notes are on the crystal's structure and ground state.", "The gap in r²SCAN is typically 20 to 30% too narrow, by our tests."], "caution": "Some of these results are doubtful; see the notes after them.", "values": {"barrier_eV": 1.06, "path_crosses_the_crystal": "along b", "hops_calculated_in_DFT": [{"between": "O4 and O4", "length_Å": 2.53, "saddle_above_the_lowest_form_eV": 1.06}, {"between": "O4 and O2", "length_Å": 2.55, "saddle_above_the_lowest_form_eV": 1.9}, {"between": "O4 and O1", "length_Å": 2.85, "saddle_above_the_lowest_form_eV": 2.42}, {"between": "O4 and O3", "length_Å": 2.87, "saddle_above_the_lowest_form_eV": 2.74}], "energy_above_the_lowest_form_eV": {"O4": 0.0, "O2": 0.92, "O1": 1.08, "O3": 1.16}, "neighbours_of_the_moving_ion": {"at_the_limiting_saddle": "2 Al at 1.72 Å, 2 more Al at 2.43 Å and 4 O at 2.45 to 2.53 Å", "nearest_other_atom_there": "O at 2.94 Å", "nearest_Al_there_had_they_not_moved": "1.46 Å", "nearest_Al_when_it_is_on_its_lattice_site": "4 at 1.88 to 1.94 Å"}, "by_the_learned_potential_alone": {"barrier_without_size_correction_eV": null, "energies_along_the_limiting_hop_without_size_correction_eV": [0.11, 1.0, 1.77, 2.27, 1.64, 0.9, 0.13], "limiting_hop_bows_by_Å": 0.0}}, "structure": {"cell": {"a": 5.559, "b": 3.761, "c": 7.052, "beta": 101.4}, "sites": [["Ca", "2e", 0.2313, 0.25, 0.4282], ["Al", "2e", 0.3464, 0.25, 0.8712], ["Al", "2e", 0.8442, 0.25, 0.8877], ["O", "2e", 0.0424, 0.25, 0.6969], ["O", "2e", 0.1433, 0.25, 0.0746], ["O", "2e", 0.5568, 0.25, 0.6934], ["O", "2e", 0.6421, 0.25, 0.0715]], "relaxed_in": "r²SCAN", "starting_structure": "a calculated one from the Materials Project"}, "ground_state": {"method": "r²SCAN", "program": "dft", "energy_above_hull_meV_per_atom": 0, "magnetic_order": "none"}, "notes_on_the_results": {"notes": ["As the potential relaxes it in this supercell, without DFT, the vacancy is lowest at O2. It is 0.10 eV higher at O3, 0.11 eV higher at O4 and 0.11 eV higher at O1.", "The barrier isn't corrected for the strain between the defect and its periodic copies, which is often worth 0.1 eV. The potential's correction, from a cell of 280 atoms (15.1 Å), wasn't applied, since the potential is too far from HSE06 here. By a sum over point charges, the charge's interaction with its copies makes the barrier too high by about 0.7 eV divided by the static permittivity, which wasn't calculated.", "For comparison, r²SCAN by the DFT code puts the limiting saddle 1.08 eV above the same form of the vacancy, in the same supercell, where HSE06 has 1.06.", "On the vacancy and the saddle as r²SCAN had relaxed them, HSE06 found forces of 0.12 and 0.04 eV/Å (rms), so small that the gain from relaxing was only estimated.", "HSE06's barrier was sought only for the easiest path. In the semilocal functional, the easiest path takes 1.08 eV, and joining hops into one network in all three directions takes 4.15 eV, by a calculation that rests partly on structures which only the potential relaxed.", "The potential's own barrier has no value, since the vacancy's forms shift against each other by 1.23 eV between supercells of 56 and 280 atoms. Taken as they stand, its energies give 2.27 eV in this supercell.", "The search follows a limited number of forms and hops, and can miss a lower path. Of 31 candidate hops, 19 were followed to a saddle."]}, "run_times": {"this_property": ["HSE06 single point, 10 runs: from 8 s (14 atoms, 24 k-points) to 36 s (55 atoms, 1 k-point, charged cell) on 16 vCPUs (AMD EPYC), summing to 4.4 min.", "r²SCAN single point, 43 runs: from 3 s (14 atoms, 24 k-points) to 16 s (55 atoms, 1 k-point, charged cell) on 4 vCPUs (AMD EPYC), summing to 9.1 min.", "The learned potential PET-MAD, relaxations and nudged elastic bands for a vacancy's hops (55 atoms, at least 19 paths, minima and saddles relaxed again with 279 atoms): 27 min on 16 vCPUs (Intel Xeon).", "The learned potential PET-MAD, finite-difference Hessian to precondition DFT's steps, 8 runs (55 atoms): 32 to 39 s each on 4 vCPUs (Intel Xeon), summing to 4.6 min.", "Together these used 9.4 vCPU-hours."]}}